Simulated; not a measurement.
{"formula": "C21H15ClO2S", "space_group": "P-1", "property": "band gap", "method": {"name": "HSE06, without phonons or spin–orbit coupling, but for the values that name the coupling", "program": "dft", "known_error": ""}, "structure": {"cell": {"a": 8.199, "b": 10.052, "c": 10.913, "alpha": 67.86, "beta": 75.38, "gamma": 79.21}, "sites": [["C", "2i", -0.0015, 0.4117, 0.3967], ["C", "2i", 0.0604, 0.5571, 0.1184], ["C", "2i", 0.0769, 0.1333, 0.1979], ["C", "2i", 0.0943, 0.0396, 0.1278], ["C", "2i", 0.1013, 0.4816, 0.8146], ["C", "2i", 0.1296, 0.5552, 0.6761], ["C", "2i", 0.1312, 0.0869, 0.3189], ["C", "2i", 0.1595, 0.4509, 0.3285], ["C", "2i", 0.1665, 0.8984, 0.1804], ["C", "2i", 0.1902, 0.5229, 0.1896], ["C", "2i", 0.2045, 0.945, 0.3727], ["C", "2i", 0.2217, 0.8507, 0.3017], ["C", "2i", 0.2641, 0.9041, 0.4975], ["C", "2i", 0.3013, 0.2032, 0.6825], ["C", "2i", 0.3196, 0.7766, 0.5894], ["C", "2i", 0.3256, 0.9617, 0.6556], ["C", "2i", 0.3478, 0.0437, 0.7266], ["C", "2i", 0.3618, 0.8117, 0.6931], ["C", "2i", 0.4149, 0.966, 0.8417], ["C", "2i", 0.4278, 0.7351, 0.8098], ["C", "2i", 0.4544, 0.8163, 0.8797], ["H", "2i", 0.0272, 0.6434, 0.4948], ["H", "2i", 0.0223, 0.244, 0.1584], ["H", "2i", 0.0538, 0.077, 0.0319], ["H", "2i", 0.0857, 0.6145, 0.0104], ["H", "2i", 0.1186, 0.1611, 0.3719], ["H", "2i", 0.1826, 0.8247, 0.1259], ["H", "2i", 0.1644, 0.2282, 0.7124], ["H", "2i", 0.2051, 0.4542, 0.8676], ["H", "2i", 0.262, 0.4279, 0.382], ["H", "2i", 0.2826, 0.7415, 0.338], ["H", "2i", 0.3154, 0.5547, 0.1376], ["H", "2i", 0.3344, 0.2524, 0.5727], ["H", "2i", 0.3654, 0.2537, 0.7273], ["H", "2i", 0.4393, 0.0229, 0.901], ["H", "2i", 0.4598, 0.6196, 0.8416], ["O", "2i", 0.266, 0.0169, 0.5388], ["O", "2i", 0.4583, 0.511, 0.6769], ["S", "2i", 0.3395, 0.5994, 0.5855], ["Cl", "2i", 0.4551, 0.2718, 0.9781]], "relaxed_in": "r²SCAN+rVV10", "starting_structure": "a measured one from the Crystallography Open Database"}, "values": {"band_gap_eV": 3.24, "gap_type": "direct", "valence_top_at": "Γ", "conduction_bottom_at": "Γ", "least_direct_gap_eV": 3.24, "band_gap_with_spin_orbit_eV": 3.24}, "ground_state": {"method": "r²SCAN+rVV10", "program": "dft", "energy_above_hull_meV_per_atom": 226, "band_gap_eV": 2.58, "magnetic_order": "none"}, "notes_on_the_results": {"notes": ["Spin–orbit coupling doesn't change the gap in r²SCAN on this structure, and so is taken not to change HSE06's."]}, "run_times": {"this_property": ["HSE06 single point with band energies (80 atoms, 12 k-points, bands at 6 k-points): 90 s on 32 vCPUs (Intel Xeon).", "r²SCAN single point, 2 runs (80 atoms): 6 s (12 k-points) and 16 s (60 k-points) on 16 vCPUs (AMD EPYC).", "r²SCAN single point with band energies, 2 runs (80 atoms, 12 k-points): 7 s (bands at 7 k-points) and 20 s (bands at 68 k-points) on 16 vCPUs (AMD EPYC).", "r²SCAN+SOC single point with band energies (80 atoms, 12 k-points, with a search for the band edges over many further k-points): 28 s on 16 vCPUs (AMD EPYC).", "Together these used 69 vCPU-minutes.", "Of these, the runs added for a study of the band edges with spin–orbit coupling (methods run: r²SCAN, r²SCAN+SOC) used 21 vCPU-minutes.", "A calculation may also rest on runs that weren't added for it."]}}